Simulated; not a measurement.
{"formula": "Ba3(BO3)P", "space_group": "P6_3/mmc", "property": "Seebeck coefficient against doping and temperature", "of": {"carriers": "holes"}, "method": {"name": "Boltzmann equation at a constant relaxation time, on r²SCAN's bands with spin–orbit coupling", "program": "The DFT code and BoltzTraP2 26.3.1", "known_error": "In our only tests with gaps over 1 eV in r²SCAN, on three oxides and TiCoSb, whose gaps reach 2.2 eV, it fell short of all 14 measured coefficients, typically by a third. Our checks add no k-points between the lines that a note describes, so a value can occasionally be off by several times what they show, above all where many bands cross near an edge, as in a supercell."}, "notes": ["Each mass is that of one parabolic band with as many holes and the same conductivity or Seebeck coefficient.", "The values without an axis are for grains of all orientations side by side.", "While one sign of carrier conducts, the coefficient depends on how the relaxation time changes with energy, and not on its length. The second set of values has scattering in proportion to the density of states, which in doped crystals missed measurements by more, nearly always falling short, and sometimes had the wrong sign.", "The highest power factor is sought among the dopings of 10¹⁷ to 10²¹ per cm³ that give the coefficient the carriers' own sign, and leave the Fermi level within 0.5 eV of the gap.", "Doping only moves the Fermi level in the static crystal's bands, which is crude at 10²¹ per cm³. Phonon drag and polarons are left out, and whether the crystal can be so doped or so heated isn't calculated.", "The remaining notes are on the crystal's structure and ground state.", "The gap in r²SCAN is typically 20 to 30% too narrow, by our tests."], "values": {"net_doping_per_cm3": [1e+18, 1e+19, 1e+20, 1e+21], "seebeck_coefficient_microvolt_per_K": {"300 K": [642, 444, 245, 59], "600 K": [694, 496, 297, 98], "900 K": [722, 524, 325, 124]}, "seebeck_coefficient_with_scattering_by_density_of_states_microvolt_per_K": {"300 K": [644, 446, 248, 61], "600 K": [696, 497, 298, 97], "900 K": [719, 520, 321, 115]}, "seebeck_coefficient_by_axis_microvolt_per_K": {"a": {"300 K": [645, 446, 247, 55], "600 K": [693, 494, 295, 95], "900 K": [725, 527, 329, 134]}, "c": {"300 K": [642, 444, 245, 59], "600 K": [694, 496, 297, 99], "900 K": [722, 523, 324, 123]}}, "conductivity_over_relaxation_time_1e18_per_ohm_m_s": {"300 K": [0.035, 0.35, 3.5, 32], "600 K": [0.033, 0.33, 3.3, 31], "900 K": [0.031, 0.31, 3.0, 28]}, "conductivity_over_relaxation_time_by_axis_1e18_per_ohm_m_s": {"a": {"300 K": [0.006, 0.06, 0.6, 5.5], "600 K": [0.0056, 0.056, 0.56, 5.1], "900 K": [0.0052, 0.052, 0.51, 4.7]}, "c": {"300 K": [0.094, 0.94, 9.4, 86], "600 K": [0.089, 0.89, 8.8, 82], "900 K": [0.081, 0.81, 8.1, 73]}}, "undoped_seebeck_coefficient_microvolt_per_K": {"900 K": 260}, "undoped_seebeck_coefficient_with_scattering_by_density_of_states_microvolt_per_K": {"900 K": 172}, "undoped_seebeck_coefficient_by_axis_microvolt_per_K": {"a": {"900 K": -525}, "c": {"900 K": 518}}, "undoped_conductivity_over_relaxation_time_1e18_per_ohm_m_s": {"900 K": 0.00032}, "undoped_conductivity_over_relaxation_time_by_axis_1e18_per_ohm_m_s": {"a": {"900 K": 0.00012}, "c": {"900 K": 0.00073}}, "undoped_carriers_of_each_sign_per_cm3": {"900 K": 6500000000000000.0}, "fermi_level_below_the_valence_band_top_eV": {"300 K": [-0.14, -0.08, -0.01, 0.11], "600 K": [-0.32, -0.2, -0.07, 0.1], "900 K": [-0.51, -0.33, -0.15, 0.08]}, "conductivity_mass_in_electron_masses": {"300 K": [0.79, 0.8, 0.8, 0.87], "600 K": [0.85, 0.85, 0.85, 0.92], "900 K": [0.92, 0.92, 0.93, 1.0]}, "seebeck_mass_in_electron_masses": {"300 K": [3.2, 3.2, 3.0, 2.0], "600 K": [2.4, 2.4, 2.3, 1.8], "900 K": [2.0, 2.0, 1.9, 1.6]}, "highest_power_factor_over_relaxation_time_1e10_W_per_m_K2_s": {"300 K": 24, "600 K": 40, "900 K": 50}, "doping_at_that_power_factor_per_cm3": {"300 K": 2e+20, "600 K": 4e+20, "900 K": 5e+20}, "seebeck_coefficient_at_that_power_factor_microvolt_per_K": {"300 K": 176, "600 K": 180, "900 K": 185}, "gap_of_these_bands_eV": 1.76}, "structure": {"cell": {"a": 5.515, "c": 13.615}, "sites": [["Ba", "2b", 0, 0, 0.25], ["Ba", "4f", "1/3", "2/3", 0.5989], ["B", "2c", "1/3", "2/3", 0.25], ["P", "2a", 0, 0, 0], ["O", "6h", 0.4785, 0.957, 0.25]], "relaxed_in": "r²SCAN", "starting_structure": "a measured one from the Crystallography Open Database"}, "ground_state": {"method": "r²SCAN", "program": "dft", "energy_above_hull_meV_per_atom": 0, "magnetic_order": "none"}, "notes_on_the_results": {"notes": ["The bands have a gap of 1.76 eV, against a gap of 1.76 eV without spin–orbit coupling.", "The sums count the calculated bands' states within 1.2 eV of the band edges, with BoltzTraP2's limit on the Fermi function's argument (fd._FD_XMAX) set to 60. For the second set, our script finds the mean squared velocity at each energy in bins of 0.005 meV, on up to eight randomly shifted k-meshes.", "BoltzTraP2 interpolated the bands from 434 k-points that symmetry leaves distinct, and misses further points near the edges by about 1 meV. The crystal's lattice planes lie up to 13.6 Å apart, so each k-point near a band edge was put on a line of 12 across the zone, at right angles to those planes. As a check, the sums were repeated with lines of half as many, and with a Fourier series that is smoother from one line to the next, each time with other random shifts. That changes the given tables of Seebeck coefficients and conductivities by 4% or less, with a coefficient's size taken as at least 86 μV/K and at most 500.", "The undoped values hang on the gap, and the coefficient above all on the assumption that electrons and holes have the same relaxation time. At 900 K they hold only for a perfect crystal, since a real one's defects can outnumber so few carriers. At 300 and 600 K so few carriers cross the gap that they aren't given."]}, "run_times": {"this_property": ["r²SCAN+SOC single point with band energies, 5 runs (16 atoms, 32 k-points): from 15 s (bands at 16 k-points) to 2.4 min (bands at 145 k-points) on 16 vCPUs, summing to 5.7 min.", "BoltzTraP2, band interpolation and Boltzmann transport, 3 runs (16 atoms, 12 bands): from 15 s (407 irreducible k-points) to 17 s (434 irreducible k-points) on 4 vCPUs (AMD EPYC), summing to 48 s.", "Together these used 94 vCPU-minutes."]}}